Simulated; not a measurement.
{"formula": "CuCr2S4", "space_group": "Fd-3m", "property": "surface energy and work function", "of": {"face": "(1 1 1)", "termination": "half a plane of Cr, with Cu at 0.71 Å beneath it as cut"}, "method": {"name": "r²SCAN on a slab", "program": "dft", "known_error": "In our r²SCAN tests on four faces of Fe and Ni, work functions were 0.25 to 1.0 eV too low, and Fe's mean surface energy matched measurement; other magnets' are untested."}, "notes": ["The slab was started in the crystal's magnetic order, and no other was tried at the face.", "The surface stress is rough: in our test on one face of a metal, it went from 0.8 to 1.9 N/m with the mesh and the thickness.", "The moments are sizes, for each element's outermost atoms, however deep those lie. Each is within a sphere whose radius is about 0.4 of its atom's shortest bond, so a change in that bond at the face changes the value by that alone.", "The cut leaves half of one plane on each side, and a face that ends in a whole plane can have very different values.", "The cut breaks 7.2 Cr–S (2.39 Å) and 4.8 Cu–S (2.25 Å) bonds per nm², for the two new faces together.", "The slab is bare and stoichiometric. A learned potential (PET-OMat) chose its cut and starting positions, from which r²SCAN relaxed it. A reconstruction may have been missed, and no other thickness was tried.", "The remaining notes are on the crystal's structure and ground state.", "Without a U, r²SCAN can turn an insulating sulfide or selenide with moments into a metal, as r²SCAN did GaV₄S₈ in our tests, though most such metals had no gap in HSE06 either.", "r²SCAN can give a metal moments that are too large, or that the real one lacks, and can choose the wrong order."], "structure": {"origin_choice": 2, "cell": {"a": 9.837}, "sites": [["Cu", "8a", 0.125, 0.125, 0.125], ["Cr", "16d", 0.5, 0.5, 0.5], ["S", "32e", 0.2573, 0.2573, 0.2573]], "relaxed_in": "r²SCAN", "starting_structure": "a measured one from the Crystallography Open Database", "slab": {"atoms": 56, "thickness_A": 11.4, "surface_cell": {"a": 6.96, "b": 12.05, "gamma": 90.0}}}, "values": {"surface_energy_J_per_m2": 0.96, "work_function_eV": 4.85, "tensile_surface_stress_averaged_over_directions_N_per_m": -0.4, "outer_atoms_move_out_from_slab_middle_A": {"Cr": -0.29}, "moment_within_spheres_of_topmost_atoms_μB": {"Cr": 2.94}, "their_moment_within_spheres_in_the_crystal_μB": {"Cr": 2.68}}, "ground_state": {"method": "r²SCAN", "program": "dft", "energy_above_hull_meV_per_atom": 0, "magnetic_order": "ferromagnetic"}, "notes_on_the_results": {"notes": ["Another cut of this face gives 0.98 J/m², as the mean of its two sides."]}, "run_times": {"this_property": ["The learned potential PET-OMat, first guess at the structure, which DFT may not use (14 atoms): 8 s on 4 vCPUs (AMD EPYC).", "The learned potential PET-OMat, screening and relaxations of candidate slabs, 4 runs: from 85 s (at most 96 atoms, 1 face) to 4.3 min (at most 96 atoms, 7 faces) on 16 vCPUs (AMD EPYC), summing to 11 min.", "r²SCAN relaxation in a fixed cell, 4 runs (spin-polarised, cell with vacuum): from 52 s (28 atoms, 36 k-points, 4 steps) to 2.0 min (56 atoms, 18 k-points, 5 steps) on 16 vCPUs (AMD EPYC), summing to 6.4 min.", "r²SCAN single point, 8 runs (spin-polarised): from 32 s (14 atoms, 768 k-points) to 2.7 min (42 atoms, 48 k-points, cell with vacuum) on 16 vCPUs (AMD EPYC), summing to 14 min.", "Together these used 8.2 vCPU-hours.", "These runs were for 4 cuts of its faces together."]}}